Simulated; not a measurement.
{"material": "amorphous Ge₁₈Te₄₄Se₃₈", "nominal_atomic_percent": {"Ge": 18.0, "Se": 38.0, "Te": 44.0}, "how_its_cells_were_made": "A learned potential (a NEP) cooled 6 melts of about 100 atoms (starting temperature 1200 K) at 0.7 K/ps, under 0.3 GPa, and another, PET-MAD, annealed them. VASP, in r²SCAN+rVV10 without spin, then relaxed each glass's atoms and volume at 0 K. The melts were cooled under a load, which was chosen to bring six trial glasses near their measured densities. So fast a quench leaves more disorder than a real glass has, and the composition may really crystallise or unmix.", "cell": "Number 5 of 6. One cell's values scatter about the glass's.", "atoms_in_the_cell": {"Ge": 18, "Se": 38, "Te": 44}, "structure": {"method": "A learned potential's quench, last relaxed in r²SCAN+rVV10 by our DFT code.", "cubic_cell_side_angstrom": 14.927, "positions_angstrom": {"Ge": [[9.25, 1.69, 8.92], [0.42, 10.54, 3.5], [9.22, 10.27, 11.68], [14.22, 2.2, 5.35], [7.63, 13.89, 10.91], [6.52, 8.14, 13.94], [7.86, 5.69, 1.28], [13.27, 9.21, 3.54], [2.74, 1.03, 4.61], [6.02, 6.94, 6.01], [14.07, 5.58, 6.89], [2.43, 2.85, 10.93], [8.59, 2.16, 1.36], [2.49, 13.4, 1.84], [9.02, 1.92, 12.61], [5.63, 7.27, 2.47], [0.91, 7.4, 1.72], [1.63, 4.78, 4.22]], "Se": [[14.55, 3.72, 3.56], [7.95, 10.04, 14.34], [6.39, 4.68, 5.38], [0.7, 0.28, 5.55], [8.94, 2.78, 6.86], [12.27, 2.48, 1.77], [7.3, 11.58, 10.73], [9.6, 4.26, 1.94], [4.67, 8.24, 0.53], [2.64, 1.79, 8.78], [4.55, 14.89, 5.59], [5.74, 4.9, 2.05], [7.97, 7.67, 2.59], [4.81, 7.15, 8.07], [9.43, 14.5, 12.36], [13.64, 7.09, 2.52], [10.48, 7.46, 9.28], [13.62, 6.7, 8.95], [7.3, 2.23, 14.26], [4.18, 12.06, 2.88], [2.39, 5.6, 2.13], [7.93, 6.19, 13.89], [0.92, 7.34, 14.25], [14.59, 3.29, 7.42], [5.53, 8.4, 11.85], [2.08, 9.35, 2.34], [11.99, 5.83, 5.72], [8.16, 14.49, 8.64], [3.33, 3.3, 4.94], [12.81, 9.09, 5.87], [4.5, 7.93, 4.44], [2.61, 1.74, 13.03], [11.6, 1.58, 9.08], [2.92, 0.8, 2.2], [8.05, 8.11, 6.29], [11.16, 9.89, 2.6], [12.45, 9.93, 13.77], [8.23, 3.03, 10.64]], "Te": [[8.58, 0.16, 4.99], [0.02, 12.87, 2.44], [14.85, 3.63, 10.85], [10.11, 11.32, 7.01], [14.92, 4.97, 14.01], [0.89, 6.21, 10.15], [11.36, 10.3, 9.39], [5.38, 0.16, 11.48], [1.76, 10.73, 13.66], [3.77, 4.77, 8.2], [14.63, 1.46, 1.24], [8.71, 12.37, 4.31], [2.85, 13.2, 14.16], [0.7, 9.6, 7.86], [12.77, 6.69, 12.95], [4.99, 0.53, 8.61], [11.23, 5.12, 11.39], [11.22, 3.07, 13.34], [13.6, 0.76, 11.94], [13.9, 14.44, 14.41], [6.01, 11.73, 13.98], [6.87, 1.31, 3.18], [7.15, 10.03, 7.7], [6.34, 11.62, 5.53], [11.83, 1.43, 4.78], [3.36, 12.01, 10.67], [11.58, 14.87, 7.1], [1.24, 6.75, 5.83], [2.91, 4.02, 14.08], [12.07, 12.91, 10.21], [14.44, 13.41, 8.82], [7.93, 8.05, 10.56], [3.04, 9.6, 9.27], [0.9, 14.0, 11.14], [12.71, 11.69, 6.01], [6.47, 3.7, 7.75], [6.04, 13.06, 1.43], [11.6, 11.49, 0.72], [10.32, 5.45, 7.62], [1.38, 11.36, 5.8], [10.7, 0.63, 0.93], [3.8, 12.98, 8.07], [14.18, 11.39, 12.51], [3.96, 4.93, 11.14]]}}, "density": {"method": "The volume that VASP's r²SCAN+rVV10 gave after the learned potential's quench.", "known_error": "It was about 4% under the measured density in 32 chalcogenide glasses and films.", "g_per_cm3": 4.95}, "thermal_conductivity": {"method": "Calculated by the harmonic theory of Allen and Feldman, in r²SCAN+rVV10 without spin, by our plane-wave PAW DFT code. That relaxed the cell's atoms again at its volume, to 0.003 eV/Å, and found its force constants by perturbation theory, at 300 eV and Γ. They were interpolated to 4×4×4 wavevectors. The long-ranged forces of the Born charges are left out in this cell, where the filled and empty levels at that k-point, which may be a defect's, lie within 0.5 eV, and the levels there are smeared by 0.05 eV. A mode's diffusivity sums its couplings to the others by the heat flux, and we gave that sum's delta function a Gaussian's standard deviation of 0.31 meV, which is four spacings of the lower half of the modes. The modes have Bose–Einstein statistics, and the structure is frozen at every temperature. Anharmonicity, the long free paths of sound waves, any electrons' heat and a film's interfaces are left out.", "known_error": "It usually reads low, and it failed its check on changes. For about 35 chalcogenide glasses and films at room temperature, it gave a median of about 0.75 of the measured value, and 0.6 to 1.15 for eight in ten. Most bulk selenides read about 0.7, as did Ge₂Sb₂Te₅, the best-measured film, while one laboratory's films and two Te-rich glasses mostly read high. It followed the changes among bulk Ge–Ga–Se glasses, but among like tellurides it did worse than assuming none. Other temperatures are unchecked, and many such glasses soften or crystallise below 600 K.", "at_300_k_w_per_m_k": 0.132, "along_x_y_and_z_at_300_k_w_per_m_k": [0.111, 0.136, 0.15], "by_temperature_w_per_m_k": {"100 K": 0.124, "150 K": 0.129, "200 K": 0.131, "250 K": 0.132, "300 K": 0.132, "400 K": 0.133, "500 K": 0.133, "600 K": 0.133}}, "run_times": ["r²SCAN+rVV10 relaxation, perturbation theory and Allen–Feldman sums in our DFT code (100 atoms): 2,836 s on 16 vCPUs (AMD EPYC)."]}